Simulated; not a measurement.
{"formula": "Na2CuP2O7", "space_group": "C2/c", "property": "infrared spectrum", "method": {"name": "r²SCAN, from the harmonic vibrations at Γ and the Born charges, with those charges from Berry phases, and with the electronic permittivity in HSE06", "program": "dft", "known_error": "In our tests of r²SCAN on 200 measured infrared and Raman lines of 41 crystals, half of the frequencies were within 1.6% and nine in ten within 7%, soft ones worst, but no intensity was compared with a measurement; none of those tests was on a magnet."}, "notes": ["In our tests HSE06's electronic permittivity was 5% below the measured one in MnO, and 7 to 25% below PBEsol+U's in four oxides.", "By symmetry, the optical modes are 16Ag + 17Bg, seen in Raman spectra alone; and 18Au + 18Bu, seen in infrared spectra alone.", "Only a few kinds of bond are examined in naming a mode's motion, so it may also stretch others.", "The lines are at their harmonic, transverse frequencies. Stability away from Γ wasn't calculated. Intensities are areas, averaged over directions and for a mole of the formula as it's written. A relative one has the largest as 100, and is null where symmetry forbids the line. Brackets give the direction of the field that is absorbed. Only the main shares of the kinetic energy are given.", "The remaining notes are on the crystal's structure and ground state.", "r²SCAN can choose the wrong magnetic order, or give one to a crystal that really has none."], "caution": "The crystal's structure or ground state is in some doubt; see the notes after the results.", "values": {"infrared_active_lines": 36, "strongest_line_cm-1": 1029, "its_intensity_km_per_mol": 1635, "total_intensity_km_per_mol": 6080, "highest_polar_longitudinal_frequency_cm-1": 1236, "lines": [{"frequency_cm-1": 78, "symmetry": "Bu (⊥ b)", "relative_intensity": 0, "raman_active": false, "kinetic_energy": "Cu 54%, O 37%"}, {"frequency_cm-1": 79, "symmetry": "Au (∥ b)", "relative_intensity": 0, "raman_active": false, "kinetic_energy": "O 61%, Cu 24%", "motion": "bends P₂O₇ groups"}, {"frequency_cm-1": 101, "symmetry": "Bg", "relative_intensity": null, "raman_active": true, "kinetic_energy": "O 88%", "motion": "turns P₂O₇ groups"}, {"frequency_cm-1": 101, "symmetry": "Ag", "relative_intensity": null, "raman_active": true, "kinetic_energy": "O 67%, Na 19%"}, {"frequency_cm-1": 108, "symmetry": "Bg", "relative_intensity": null, "raman_active": true, "kinetic_energy": "O 52%, P 31%, Na 18%"}, {"frequency_cm-1": 111, "symmetry": "Au (∥ b)", "relative_intensity": 0, "raman_active": false, "kinetic_energy": "O 57%, P 15%"}, {"frequency_cm-1": 138, "symmetry": "Au (∥ b)", "relative_intensity": 0, "raman_active": false, "kinetic_energy": "Cu 80%, Na 15%"}, {"frequency_cm-1": 142, "symmetry": "Bg", "relative_intensity": null, "raman_active": true, "kinetic_energy": "Na 50%, O 37%"}, {"frequency_cm-1": 143, "symmetry": "Bu (⊥ b)", "relative_intensity": 0, "raman_active": false, "kinetic_energy": "O 56%, P 18%, Cu 18%", "motion": "turns P₂O₇ groups"}, {"frequency_cm-1": 147, "symmetry": "Ag", "relative_intensity": null, "raman_active": true, "kinetic_energy": "Na 63%, O 30%"}, {"frequency_cm-1": 163, "symmetry": "Ag", "relative_intensity": null, "raman_active": true, "kinetic_energy": "Na 91%"}, {"frequency_cm-1": 164, "symmetry": "Au (∥ b)", "relative_intensity": 0, "raman_active": false, "kinetic_energy": "Na 85%"}, {"frequency_cm-1": 171, "symmetry": "Ag", "relative_intensity": null, "raman_active": true, "kinetic_energy": "O 45%, Na 40%"}, {"frequency_cm-1": 181, "symmetry": "Bu (⊥ b)", "relative_intensity": 6, "raman_active": false, "kinetic_energy": "Na 72%, Cu 16%"}, {"frequency_cm-1": 185, "symmetry": "Au (∥ b)", "relative_intensity": 3, "raman_active": false, "kinetic_energy": "Na 70%, Cu 16%"}, {"frequency_cm-1": 187, "symmetry": "Bg", "relative_intensity": null, "raman_active": true, "kinetic_energy": "O 43%, Na 38%, P 19%"}, {"frequency_cm-1": 198, "symmetry": "Bu (⊥ b)", "relative_intensity": 2, "raman_active": false, "kinetic_energy": "O 50%, Cu 30%, Na 18%"}, {"frequency_cm-1": 206, "symmetry": "Bg", "relative_intensity": null, "raman_active": true, "kinetic_energy": "O 45%, Na 39%, P 15%"}, {"frequency_cm-1": 211, "symmetry": "Au (∥ b)", "relative_intensity": 0, "raman_active": false, "kinetic_energy": "Na 58%, Cu 29%"}, {"frequency_cm-1": 224, "symmetry": "Bu (⊥ b)", "relative_intensity": 4, "raman_active": false, "kinetic_energy": "Cu 41%, O 38%, Na 18%"}, {"frequency_cm-1": 230, "symmetry": "Ag", "relative_intensity": null, "raman_active": true, "kinetic_energy": "O 63%, Na 20%, P 17%"}, {"frequency_cm-1": 234, "symmetry": "Bu (⊥ b)", "relative_intensity": 5, "raman_active": false, "kinetic_energy": "Na 65%, O 23%"}, {"frequency_cm-1": 239, "symmetry": "Ag", "relative_intensity": null, "raman_active": true, "kinetic_energy": "Na 57%, O 35%"}, {"frequency_cm-1": 244, "symmetry": "Bg", "relative_intensity": null, "raman_active": true, "kinetic_energy": "Na 69%, O 30%"}, {"frequency_cm-1": 247, "symmetry": "Bu (⊥ b)", "relative_intensity": 2, "raman_active": false, "kinetic_energy": "Na 54%, O 34%"}, {"frequency_cm-1": 248, "symmetry": "Au (∥ b)", "relative_intensity": 5, "raman_active": false, "kinetic_energy": "O 41%, Cu 27%, Na 20%"}, {"frequency_cm-1": 261, "symmetry": "Bg", "relative_intensity": null, "raman_active": true, "kinetic_energy": "Na 70%, O 23%"}, {"frequency_cm-1": 279, "symmetry": "Au (∥ b)", "relative_intensity": 2, "raman_active": false, "kinetic_energy": "O 68%, Cu 25%", "motion": "bends P₂O₇ groups"}, {"frequency_cm-1": 288, "symmetry": "Bg", "relative_intensity": null, "raman_active": true, "kinetic_energy": "O 87%", "motion": "bends P₂O₇ groups"}, {"frequency_cm-1": 292, "symmetry": "Bu (⊥ b)", "relative_intensity": 12, "raman_active": false, "kinetic_energy": "O 47%, Cu 26%, Na 19%"}, {"frequency_cm-1": 303, "symmetry": "Ag", "relative_intensity": null, "raman_active": true, "kinetic_energy": "O 92%", "motion": "bends P₂O₇ groups"}, {"frequency_cm-1": 318, "symmetry": "Au (∥ b)", "relative_intensity": 3, "raman_active": false, "kinetic_energy": "O 79%", "motion": "bends P₂O₇ groups"}, {"frequency_cm-1": 334, "symmetry": "Bg", "relative_intensity": null, "raman_active": true, "kinetic_energy": "O 91%", "motion": "bends P₂O₇ groups"}, {"frequency_cm-1": 345, "symmetry": "Ag", "relative_intensity": null, "raman_active": true, "kinetic_energy": "O 90%", "motion": "bends P₂O₇ groups"}, {"frequency_cm-1": 345, "symmetry": "Bu (⊥ b)", "relative_intensity": 3, "raman_active": false, "kinetic_energy": "O 79%", "motion": "bends P₂O₇ groups"}, {"frequency_cm-1": 354, "symmetry": "Bu (⊥ b)", "relative_intensity": 2, "raman_active": false, "kinetic_energy": "O 57%, Cu 28%"}, {"frequency_cm-1": 382, "symmetry": "Au (∥ b)", "relative_intensity": 4, "raman_active": false, "kinetic_energy": "O 72%", "motion": "bends P₂O₇ groups"}, {"frequency_cm-1": 386, "symmetry": "Ag", "relative_intensity": null, "raman_active": true, "kinetic_energy": "O 71%, P 28%", "motion": "bends P₂O₇ groups"}, {"frequency_cm-1": 416, "symmetry": "Au (∥ b)", "relative_intensity": 2, "raman_active": false, "kinetic_energy": "O 59%, P 21%, Cu 20%", "motion": "bends P₂O₇ groups"}, {"frequency_cm-1": 458, "symmetry": "Ag", "relative_intensity": null, "raman_active": true, "kinetic_energy": "O 87%", "motion": "bends P₂O₇ groups"}, {"frequency_cm-1": 462, "symmetry": "Au (∥ b)", "relative_intensity": 2, "raman_active": false, "kinetic_energy": "O 85%", "motion": "bends P₂O₇ groups"}, {"frequency_cm-1": 469, "symmetry": "Bg", "relative_intensity": null, "raman_active": true, "kinetic_energy": "O 76%, P 24%", "motion": "bends P₂O₇ groups"}, {"frequency_cm-1": 471, "symmetry": "Bu (⊥ b)", "relative_intensity": 0, "raman_active": false, "kinetic_energy": "O 75%, P 24%", "motion": "bends P₂O₇ groups"}, {"frequency_cm-1": 520, "symmetry": "Bu (⊥ b)", "relative_intensity": 7, "raman_active": false, "kinetic_energy": "O 81%, P 18%", "motion": "bends P₂O₇ groups"}, {"frequency_cm-1": 524, "symmetry": "Bg", "relative_intensity": null, "raman_active": true, "kinetic_energy": "O 87%", "motion": "bends P₂O₇ groups"}, {"frequency_cm-1": 532, "symmetry": "Ag", "relative_intensity": null, "raman_active": true, "kinetic_energy": "O 75%, P 24%", "motion": "bends P₂O₇ groups"}, {"frequency_cm-1": 558, "symmetry": "Bu (⊥ b)", "relative_intensity": 21, "raman_active": false, "kinetic_energy": "O 71%, P 23%", "motion": "bends P₂O₇ groups"}, {"frequency_cm-1": 559, "symmetry": "Bg", "relative_intensity": null, "raman_active": true, "kinetic_energy": "O 73%, P 27%", "motion": "bends P₂O₇ groups"}, {"frequency_cm-1": 590, "symmetry": "Bu (⊥ b)", "relative_intensity": 10, "raman_active": false, "kinetic_energy": "O 71%, P 19%", "motion": "bends P₂O₇ groups"}, {"frequency_cm-1": 596, "symmetry": "Au (∥ b)", "relative_intensity": 0, "raman_active": false, "kinetic_energy": "O 72%, P 20%", "motion": "bends P₂O₇ groups"}, {"frequency_cm-1": 598, "symmetry": "Bg", "relative_intensity": null, "raman_active": true, "kinetic_energy": "O 76%, P 24%", "motion": "bends P₂O₇ groups"}, {"frequency_cm-1": 635, "symmetry": "Au (∥ b)", "relative_intensity": 1, "raman_active": false, "kinetic_energy": "O 82%, P 16%", "motion": "bends P₂O₇ groups"}, {"frequency_cm-1": 639, "symmetry": "Ag", "relative_intensity": null, "raman_active": true, "kinetic_energy": "O 87%", "motion": "bends P₂O₇ groups"}, {"frequency_cm-1": 762, "symmetry": "Au (∥ b)", "relative_intensity": 7, "raman_active": false, "kinetic_energy": "O 58%, P 41%", "motion": "stretches P–O symmetrically"}, {"frequency_cm-1": 771, "symmetry": "Ag", "relative_intensity": null, "raman_active": true, "kinetic_energy": "O 56%, P 44%", "motion": "stretches P–O symmetrically"}, {"frequency_cm-1": 889, "symmetry": "Bg", "relative_intensity": null, "raman_active": true, "kinetic_energy": "O 77%, P 23%", "motion": "stretches P–O antisymmetrically"}, {"frequency_cm-1": 898, "symmetry": "Bu (⊥ b)", "relative_intensity": 28, "raman_active": false, "kinetic_energy": "O 80%, P 20%", "motion": "stretches P–O antisymmetrically"}, {"frequency_cm-1": 970, "symmetry": "Bg", "relative_intensity": null, "raman_active": true, "kinetic_energy": "O 98%", "motion": "stretches P–O"}, {"frequency_cm-1": 980, "symmetry": "Bu (⊥ b)", "relative_intensity": 15, "raman_active": false, "kinetic_energy": "O 92%", "motion": "stretches P–O"}, {"frequency_cm-1": 1007, "symmetry": "Au (∥ b)", "relative_intensity": 35, "raman_active": false, "kinetic_energy": "O 73%, P 27%", "motion": "stretches P–O"}, {"frequency_cm-1": 1011, "symmetry": "Ag", "relative_intensity": null, "raman_active": true, "kinetic_energy": "O 64%, P 36%", "motion": "stretches P–O antisymmetrically"}, {"frequency_cm-1": 1029, "symmetry": "Bu (⊥ b)", "relative_intensity": 100, "raman_active": false, "kinetic_energy": "O 64%, P 36%", "motion": "stretches P–O antisymmetrically"}, {"frequency_cm-1": 1046, "symmetry": "Ag", "relative_intensity": null, "raman_active": true, "kinetic_energy": "O 75%, P 25%", "motion": "stretches P–O"}, {"frequency_cm-1": 1068, "symmetry": "Au (∥ b)", "relative_intensity": 1, "raman_active": false, "kinetic_energy": "O 64%, P 36%", "motion": "stretches P–O antisymmetrically"}, {"frequency_cm-1": 1132, "symmetry": "Bg", "relative_intensity": null, "raman_active": true, "kinetic_energy": "O 60%, P 40%", "motion": "stretches P–O antisymmetrically"}, {"frequency_cm-1": 1172, "symmetry": "Bu (⊥ b)", "relative_intensity": 43, "raman_active": false, "kinetic_energy": "O 58%, P 42%", "motion": "stretches P–O antisymmetrically"}, {"frequency_cm-1": 1183, "symmetry": "Bg", "relative_intensity": null, "raman_active": true, "kinetic_energy": "O 58%, P 42%", "motion": "stretches P–O antisymmetrically"}, {"frequency_cm-1": 1184, "symmetry": "Au (∥ b)", "relative_intensity": 45, "raman_active": false, "kinetic_energy": "O 56%, P 44%", "motion": "stretches P–O antisymmetrically"}, {"frequency_cm-1": 1199, "symmetry": "Ag", "relative_intensity": null, "raman_active": true, "kinetic_energy": "O 57%, P 43%", "motion": "stretches P–O antisymmetrically"}]}, "structure": {"cell": {"a": 14.594, "b": 5.749, "c": 7.984, "beta": 114.61}, "sites": [["Na", "8f", 0.2289, 0.1397, 0.2984], ["Cu", "4a", 0, 0, 0], ["P", "8f", 0.1052, 0.342, 0.8443], ["O", "4e", 0, 0.5179, 0.25], ["O", "8f", 0.1015, 0.2159, 0.0101], ["O", "8f", 0.1086, 0.1687, 0.6996], ["O", "8f", 0.1892, 0.4848, 0.3985]], "relaxed_in": "r²SCAN", "starting_structure": "a measured one from the Crystallography Open Database"}, "ground_state": {"method": "r²SCAN", "program": "dft", "energy_above_hull_meV_per_atom": 0, "magnetic_order": "antiferromagnetic"}, "notes_on_the_results": {"notes": ["The Born charges, as means over directions and each element's atoms, are 1.14 for Na, 1.71 for Cu, 3.32 for P and −1.52 for O. A line's dipole needn't follow from the mean Born charges, since their principal values run from 0.78 to 2.70 for Cu and from −2.50 to −0.86 for O.", "The remaining notes are on the crystal's structure and ground state.", "Without a U, the gap in r²SCAN of a compound with moments on an open d shell can be several times too narrow."]}, "run_times": {"this_property": ["r²SCAN finite-difference Γ-point phonons with their ground state (24 atoms, 50 k-points, spin-polarised): 14 min on 16 vCPUs (AMD EPYC).", "r²SCAN single point with Berry-phase polarisation, 37 runs (24 atoms, 100 k-points, spin-polarised): 18 to 92 s each on 16 vCPUs, summing to 22 min.", "HSE06 single point (24 atoms, 16 k-points, spin-polarised): 38 s on 16 vCPUs (AMD EPYC).", "HSE06 DFPT permittivity and Born charges with their ground state (24 atoms, 16 k-points, further k-points of its own for the field's response, spin-polarised): 5.9 min on 32 vCPUs (AMD EPYC).", "Together these used 13 vCPU-hours."]}}